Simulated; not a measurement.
{"formula": "C17H9Cl2NO3Pb", "space_group": "P-1", "property": "effective masses", "method": {"name": "r²SCAN+rVV10 without spin–orbit coupling or phonons, as the bare bands' conductivity masses, averaged over each edge's carriers at 300 K", "program": "The DFT code and BoltzTraP2 26.3.1"}, "notes": ["A carrier's mass is the harmonic mean over directions.", "The distance to the next band is the least at one k-point, among the states within 0.1 eV of the edge.", "Values are capped at 50 mₑ. A heavier mass is only rough, and the interpolation's noise can make it far too light.", "Coordinates of k are in the reciprocal axes of the conventional cell."], "caution": "Some of these results are doubtful; see the notes after them.", "structure": {"cell": {"a": 7.074, "b": 10.049, "c": 11.216, "alpha": 102.84, "beta": 102.18, "gamma": 99.56}, "sites": [["N", "2i", 0.2392, 0.3054, 0.1707], ["H", "2i", 0.036, 0.9217, 0.6254], ["H", "2i", 0.1442, 0.7814, 0.2194], ["H", "2i", 0.1736, 0.5789, 0.0543], ["H", "2i", 0.203, 0.3301, -0.009], ["H", "2i", 0.2575, 0.6203, 0.7247], ["H", "2i", 0.3249, 0.4749, 0.8657], ["H", "2i", 0.302, 0.9764, 0.6584], ["H", "2i", 0.3562, 0.1459, 0.5562], ["H", "2i", 0.3699, 0.2336, 0.7869], ["Pb", "2i", 0.3143, 0.0647, 0.1029], ["C", "2i", 0.1684, 0.7193, 0.2864], ["C", "2i", 0.1732, 0.7682, 0.4102], ["C", "2i", 0.1691, 0.8992, 0.5988], ["C", "2i", 0.188, 0.5181, 0.123], ["C", "2i", 0.1909, 0.5797, 0.2482], ["C", "2i", 0.2088, 0.3816, 0.088], ["C", "2i", 0.1998, 0.6875, 0.4985], ["C", "2i", 0.2208, 0.4981, 0.3371], ["C", "2i", 0.2282, 0.5526, 0.4677], ["C", "2i", 0.2482, 0.362, 0.2922], ["C", "2i", 0.2646, 0.4681, 0.556], ["C", "2i", 0.2762, 0.5165, 0.6854], ["C", "2i", 0.2957, 0.3322, 0.5118], ["C", "2i", 0.2973, 0.2769, 0.3806], ["C", "2i", 0.3137, 0.4323, 0.7661], ["C", "2i", 0.3321, 0.2485, 0.5951], ["C", "2i", 0.3399, 0.2971, 0.7216], ["O", "2i", 0.1518, 0.8954, 0.4688], ["O", "2i", 0.191, 0.7631, 0.6115], ["O", "2i", 0.3422, 0.1629, 0.3445], ["Cl", "2i", 0.0777, 0.0515, 0.8713], ["Cl", "2i", 0.3844, 0.7798, 0.9749]], "relaxed_in": "r²SCAN+rVV10", "starting_structure": "a measured one from the Crystallography Open Database"}, "values": {"electron_mass_mₑ": 5.7, "electron_masses_by_direction_mₑ": {"at 2° from c": 2.7, "at 10° from a": 6.9, "normal to the ac plane": "over 50"}, "electron_density_of_states_mass_mₑ": 6.1, "effective_density_of_conduction_states_at_300_K_per_cm3": 3.7e+20, "conduction_bottom_at": "zone-boundary point k = (0, 0.5, −0.5)", "distance_to_the_next_conduction_band_eV": 0.14, "hole_mass_mₑ": 6.5, "hole_masses_by_direction_mₑ": {"along a": 2.3, "at 16° from the normal to the ab plane": "over 50", "at 19° from b": "over 50"}, "hole_density_of_states_mass_mₑ": 7.4, "effective_density_of_valence_states_at_300_K_per_cm3": 5e+20, "valence_top_at": "zone-boundary point k = (0, 0.5, 0)", "distance_to_the_next_valence_band_eV": 0.03}, "ground_state": {"method": "r²SCAN+rVV10", "program": "dft", "energy_above_hull_meV_per_atom": 242, "magnetic_order": "none"}, "notes_on_the_results": {"notes": ["Electrons, whose edge lies at the zone-boundary point k = (0, 0.5, −0.5): 2.68 mₑ at 2° from c, 6.93 at 10° from a and 170 normal to the ac plane, with a harmonic mean of 5.73. Their density-of-states mass, with all bands and valleys, is 6.06 mₑ. At the edge's own wavevector, the next band lies 0.31 eV higher. Among the states within 0.1 eV of the edge, that vertical distance falls to about 0.14 eV.", "Holes, whose edge lies at the zone-boundary point k = (0, 0.5, 0): 2.33 mₑ along a, 52 at 16° from the normal to the ab plane and 73 at 19° from b, with a harmonic mean of 6.48. Their density-of-states mass, with all bands and valleys, is 7.36 mₑ. At the edge's own wavevector, the next band lies 0.17 eV lower. Among the states within 0.1 eV of the edge, that vertical distance falls to about 0.03 eV.", "HSE06 puts the conduction bottom at zone-boundary point k = (0, 0, 0.5), so the electrons' masses may differ from these.", "HSE06 puts the valence top at zone-boundary point k = (0, 0, 0.5), so the holes' masses may differ from these.", "The remaining notes are on the crystal's structure and ground state.", "Its volume ends 5% smaller than in the measured structure from which it began. The calculation leaves out thermal and zero-point expansion.", "Spin–orbit coupling narrows the gap in r²SCAN+rVV10 little, if at all. In our tests on such compounds of Pb, Bi or Po, that gap was typically 20 to 30% narrower than HSE06's, which may itself be too wide."], "on_the_method": {"known_error": "We have no test on bands as narrow as its electrons' and holes', whose masses depend strongly on the functional, and whose real carriers often hop as small polarons."}}, "run_times": {"this_property": ["r²SCAN+rVV10 single point with band energies, 5 runs (66 atoms, 18 k-points): from 13 s (bands at 2 k-points) to 89 s (bands at 320 k-points) on 16 vCPUs, summing to 4.8 min.", "BoltzTraP2, band interpolation and Boltzmann transport (66 atoms, 8 bands, 301 irreducible k-points): 2 s on 4 vCPUs (AMD EPYC).", "Together these used 77 vCPU-minutes."]}}